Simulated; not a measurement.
{"formula": "Rb4ClF3", "space_group": "Cmmm", "property": "refractive index and optical absorption", "method": {"name": "r²SCAN+rVV10 by independent particles, moved to HSE06's gap, without excitons, local fields, phonons or spin–orbit coupling", "program": "dft", "known_error": "In our tests on 54 crystals with direct gaps over 1.2 eV, it missed the refractive index measured below the gap by 3% on average, while Abbe numbers were about a quarter too high, and absorption near the edge was often only half the measured."}, "notes": ["The onsets rest on HSE06's gap, which is too narrow in such halides, and leave out excitons, which lower a real edge and so take back part of that error. In our tests on five, that gap lay from 1.5 eV under the measured edge of absorption to 0.3 above it.", "The remaining notes are on the crystal's structure and ground state.", "The gap of a halide in r²SCAN+rVV10 is typically 25 to 35% too narrow, by our tests."], "structure": {"cell": {"a": 8.3, "b": 11.716, "c": 4.121}, "sites": [["Rb", "4g", 0.221, 0, 0], ["Rb", "4j", 0, 0.2364, 0.5], ["Cl", "2c", 0.5, 0, 0.5], ["F", "2d", 0, 0, 0.5], ["F", "4e", 0.25, 0.25, 0]], "relaxed_in": "r²SCAN+rVV10", "starting_structure": "a calculated one from the Alexandria database"}, "values": {"refractive_index_at_long_wavelengths": 1.48, "electronic_permittivity": 2.2, "refractive_index_at_589_nm": 1.5, "refractive_index_at_589_nm_by_polarisation": {"along a": 1.5, "along b": 1.49, "along c": 1.49}, "birefringence_at_long_wavelengths": 0.005, "birefringence_at_589_nm": 0.005, "abbe_number": 70, "onset_of_direct_absorption_at_1_per_μm_eV": 6.87, "onset_above_band_gap_eV": 0.19, "onset_of_direct_absorption_at_10_per_μm_eV": 7.96, "direct_absorption_at_589_nm_per_μm": 0, "efficiency_of_an_ideal_solar_cell_0.5_μm_thick_by_direct_absorption_percent": 0.0}, "ground_state": {"method": "r²SCAN+rVV10", "program": "dft", "energy_above_hull_meV_per_atom": 52, "magnetic_order": "none"}, "notes_on_the_results": {"notes": ["Every transition is moved up by 0.93 eV, which makes the least direct gap 6.68 eV, as in HSE06. That is also its band gap.", "The transition across r²SCAN+rVV10's least direct gap, at Γ, is weak: its Kane energy 2|p|²/m is 0.76 eV, as a mean over polarisations (0.00 along a, 0.00 along b and 2.3 along c). The first transition at that point whose mean Kane energy is 1 eV or more lies 0.20 eV higher.", "Some polarisation reaches 1 per μm at 6.73 eV, and at 6.92 eV all of them do, a spread of 0.20 eV. By axis, it is first reached at 6.92 eV along a, 6.87 eV along b and 6.73 eV along c.", "Up to 14 eV, the mean ε₂, smoothed by 0.1 eV, has peaks of 1.7 at 10.0 eV and 2.3 at 12.6 eV."]}, "run_times": {"this_property": ["HSE06 single point with band energies (8 atoms, 45 k-points, bands at 5 k-points): 10 s on 16 vCPUs (Intel Xeon).", "r²SCAN+rVV10 single point with independent-particle optics (8 atoms, 105 k-points, 72 bands, k·p interpolation between the k-points): 47 s on 4 vCPUs (Intel Xeon).", "r²SCAN+rVV10 single point with independent-particle optics (8 atoms, 105 k-points, 1 k-point for the optics, 24 empty bands): 21 s on 4 vCPUs (Intel Xeon).", "Together these used 7.2 vCPU-minutes."]}}